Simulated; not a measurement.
{"formula": "La8RuRh2Pt", "space_group": "P2/m", "property": "Bader charges", "method": {"name": "r²SCAN, with Bader's analysis of the density", "program": "our DFT code", "known_error": "In our tests on over 100 crystals, our DFT code's and VASP's mean charges of an element differed by 0.01 e in the median, and by about 0.3 e at most, in perchlorates, where our DFT code's match a calculation with all the electrons."}, "notes": ["Sites are numbered by element in the order of the structure's list, and are given only where an element's atoms differ by 0.05 e or more.", "A Bader charge is not an oxidation state: in a salt it's usually smaller, and in an alloy it also counts how the atoms share the space.", "Our own script averages the atoms' charges, and gives any maximum of the density on a bond between two like atoms of a non-metal or metalloid to those atoms.", "Electrons between the atoms, as in an electride, count as an atom's unless the density has a maximum there.", "The values leave out spin–orbit coupling."], "values": {"mean_charges_e": {"La": 1.05, "Ru": -2.1, "Rh": -2.07, "Pt": -2.16}, "charges_of_unlike_sites_e": {"La1": 1.01, "La2": 1.1, "La3": 1.04}, "mean_basin_volumes_Å3": {"La": 31.4, "Ru": 35.7, "Rh": 36.4, "Pt": 39.8}}, "structure": {"cell": {"a": 6.802, "b": 8.594, "c": 6.838, "beta": 90.04}, "sites": [["La", "2m", 0.2758, 0, 0.6705], ["La", "2n", 0.2831, 0.5, 0.663], ["La", "4o", 0.2205, 0.2405, 0.1686], ["Ru", "1a", 0, 0, 0], ["Rh", "2l", 0.5, 0.2501, 0.5], ["Pt", "1b", 0, 0.5, 0]], "relaxed_in": "r²SCAN", "starting_structure": "a calculated one from the Alexandria database"}, "ground_state": {"method": "r²SCAN", "program": "our DFT code", "energy_above_hull_meV_per_atom": 38, "magnetic_order": "none"}, "run_times": {"this_property": ["Our DFT code, r²SCAN single point with Bader charges (12 atoms, 200 k-points): 21 s on 16 vCPUs (AMD EPYC)."]}}